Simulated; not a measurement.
{"formula": "K3Mn(CO3)(PO4)", "space_group": "P2_1/m", "property": "refractive index and optical absorption", "method": {"name": "r²SCAN+U by independent particles, moved to HSE06's gap, without excitons, local fields, phonons or spin–orbit coupling", "program": "dft", "known_error": "We have no test on magnets, and in our tests on 54 other crystals with direct gaps over 1.2 eV, it missed the refractive index measured below the gap by 3% on average."}, "notes": ["In a magnet one shift for all transitions is crude, and those within an ion's own shell, which colour many such crystals, are missing.", "The onsets share the error of HSE06's gap. We have no test on such salts of divalent manganese, and in our tests on ten ionic halides without moments, to which it gave 4 to 6 eV, HSE06 was 1.1 to 2.6 eV narrower than the measured band gap.", "The remaining notes are on the crystal's structure and ground state.", "In our tests on oxides of divalent Mn or Ni, the gap in r²SCAN with a U was mostly too narrow, by up to 1.8 eV.", "r²SCAN+U can choose the wrong magnetic order, or give one to a crystal that really has none."], "values": {"refractive_index_at_long_wavelengths": 1.59, "electronic_permittivity": 2.51, "refractive_index_at_589_nm": 1.6, "refractive_index_at_589_nm_by_polarisation": {"along b": 1.56, "perpendicular to the bc plane": 1.61, "along c": 1.63}, "birefringence_at_long_wavelengths": 0.068, "birefringence_at_589_nm": 0.071, "abbe_number": 65, "onset_of_direct_absorption_at_1_per_μm_eV": 6.27, "onset_above_band_gap_eV": 1.16, "onset_of_direct_absorption_at_10_per_μm_eV": 7.35, "direct_absorption_at_589_nm_per_μm": 0, "efficiency_of_an_ideal_solar_cell_0.5_μm_thick_by_direct_absorption_percent": 0.0}, "structure": {"cell": {"a": 5.643, "b": 6.937, "c": 9.572, "beta": 90.44}, "sites": [["K", "2e", 0.2436, 0.25, 0.4279], ["K", "4f", 0.2571, 0.5082, 0.7823], ["Mn", "2e", 0.7623, 0.25, 0.8565], ["C", "2e", 0.7458, 0.25, 0.5775], ["P", "2e", 0.2687, 0.25, 0.0829], ["O", "2e", 0.0847, 0.25, 0.9635], ["O", "2e", 0.5519, 0.25, 0.6496], ["O", "2e", 0.5204, 0.25, 0.0194], ["O", "2e", 0.7403, 0.25, 0.4437], ["O", "2e", 0.9451, 0.25, 0.6456], ["O", "4f", 0.2394, 0.0694, 0.1754]], "relaxed_in": "r²SCAN+U (U = 1.7 eV on Mn)", "starting_structure": "a calculated one from the Materials Project"}, "ground_state": {"method": "r²SCAN+U", "program": "dft", "energy_above_hull_meV_per_atom": 0, "magnetic_order": "antiferromagnetic"}, "notes_on_the_results": {"notes": ["Every transition is moved up by 1.03 eV, which makes the least direct gap 5.11 eV, as in HSE06. That is also its band gap.", "The transition across r²SCAN+U's least direct gap is weak: its Kane energy 2|p|²/m is 0.02 eV, as a mean over polarisations. That is summed over the 2 transitions within about 0.03 eV of the lowest. The first transition at that point whose mean Kane energy is 1 eV or more lies 2.35 eV higher.", "Direct absorption that is under 1 per μm, but can still matter in a thick piece, begins at the least direct gap of 5.11 eV.", "Some polarisation reaches 1 per μm at 6.24 eV, and at 6.40 eV all of them do, a spread of 0.16 eV. The first polarisation lies at 18° from a and the last at 43° from c, 65° apart. In between, the strongest absorption falls back to 1.9 per μm, at 6.40 eV.", "Up to 12 eV, the mean ε₂, smoothed by 0.1 eV, has peaks of 2.7 at 8.6 eV and 2.1 at 10.6 eV."]}, "run_times": {"this_property": ["HSE06 single point with band energies (52 atoms, 8 k-points, bands at 4 k-points, spin-polarised): 79 s on 32 vCPUs (Intel Xeon).", "r²SCAN+U single point with independent-particle optics (52 atoms, 60 k-points, 364 bands, k·p interpolation between the k-points, spin-polarised): 2.5 min on 16 vCPUs (AMD EPYC).", "r²SCAN+U single point with independent-particle optics (52 atoms, 60 k-points, 1 k-point for the optics, 110 empty bands, spin-polarised): 2.5 min on 16 vCPUs (Intel Xeon).", "Together these used 2.0 vCPU-hours."]}}